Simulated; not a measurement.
{"material": "amorphous Si₀.₉Zn₀.₁O₁.₉ on monolayer MoS₂", "family": "amorphous insulators on monolayer channels", "design": {"channel": "MoS2", "host": "Si", "guest": "Zn", "share": 0.1, "nitrogen": 0}, "what": "one periodic stack of amorphous Si₀.₉Zn₀.₁O₁.₉ and monolayer MoS₂, with two interfaces", "formula": "Mo12Zn4H8O88S24Si40", "method": "A stack is periodic, with one perfect trigonal prismatic sheet of 12 formula units between the two faces of a film of the insulator. The film was melted and quenched alone by the learned potential PET-MAD, with every mass set to 25 u, and four hydrogens on each face, which extra anions balance (two H₂O in an oxide). Restraints kept it within 21 Å, the anions apart, and each hydrogen on an anion near its face. That potential, with D3's dispersion, laid the sheet on the film and set the stack's height. Then r²SCAN+rVV10 relaxed its atoms for up to about eight steps at Γ, and r²SCAN at one other k-point lined up the sheet and the film's middle by the potentials at their atoms. The insulator's edges are medians over 6 cells of the glass alone, which PET-MAD quenched and r²SCAN relaxed. They are from PBE0 with 1/ε∞ of exact exchange, in one snapshot of PET-MAD's zero-point and 300 K vibrations. The sheet is cut from the 2H crystal, as r²SCAN+rVV10 relaxes that. Its edges are the free sheet's in HSE06, each moved as spin–orbit coupling moves r²SCAN's. The code is our DFT code, but for the crystal, the spin–orbit shifts and the glass's ε∞, which are VASP's.", "check_against_measurements": {"summary": "This method failed its check, against 20 barriers for holes by photoemission on MoS₂ and WS₂ of one or more layers. A change of insulator was 1.31 eV off (root mean square), where 0.5 was allowed and predicting no change gives 1.28. The values were 1.0 eV off, and the worst, one each of TiO₂ and ZnO, 2.5 eV. Three changes of channel on silica were 0.95 eV off, against 0.57. Six conduction edges by internal photoemission were from 0.4 eV too low to 1.4 eV too high. These figures are from before hydrogen was tethered to the anions in the melt. The channel's gap, which the barrier for electrons subtracts, is unchecked, as are the density, the permittivity and the bonds.", "properties": {}}, "caveats": ["The barriers rest on the dipoles of the film's faces, which the potential and the assumed amount of hydrogen set, and the standard errors leave that out. The potential feels no long-range field, and nothing keeps a film unpolarised. So a stack's barriers are for the film's middle, between faces whose own can differ by 2 eV. An insulator that is grown on a sheet may meet it quite differently, and its screening of the sheet's gap isn't included.", "A stack has a gap if r²SCAN gives it over 0.3 eV at its one k-point. The others are averaged in, and the mean is unsound if they are the majority.", "By our own rule, a cell is partly crystallised if its cations' strongest Bragg peak is over half a perfect crystal's. Glassy ones have 0.15 to 0.4 of it, and some lie between.", "The hybrid's gaps of these glasses can miss those of real films by about 2 eV either way. Silica's is 9.9 eV against a measured 8.9 (Afanas'ev and Stesmans, 2000).", "The quick quench leaves defects in some films, such as molecules of water, or silicon with under four anions."], "against_photoemission": "This very pair wasn't compared. In the check's SiO₂ on monolayer MoS₂, the insulator's conduction edge over the channel's valence edge is 1.41 eV above one group's measured value. In the check's SiO₂ on multilayer MoS₂, the insulator's conduction edge over the channel's valence edge is 0.97 eV above one group's measured value. This design may miss by another amount.", "this_stack": {"electron_barrier_ev": 2.421, "hole_barrier_ev": 4.393, "r2scan_gap_at_one_k_point_ev": 2.101}, "mean_of_all_stacks": {"electron_barrier_ev": 2.503, "hole_barrier_ev": 4.311, "percent_with_a_gap": 100.0}, "partly_crystallised": false, "strongest_bragg_peak_of_the_cations": 0.178, "closest_pair_across_without_hydrogen": {"atoms": "S–Zn", "angstrom": 2.66}, "hydrogens_on_no_anion": 0, "oxygens_with_two_or_more_hydrogens": 1, "silicons_with_under_four_anions": 0, "quench_ps": 13.8, "structure_from_learned_potential": {"lattice_angstrom": [[11.0, 0.0, 0.0], [-5.5, 9.526, 0.0], [0.0, 0.0, 28.161]], "sites_fractional": [["Mo", 0.1938, 0.6967, 0.0546], ["S", 0.8602, 0.3631, 0.9989], ["S", 0.8593, 0.3641, 0.1094], ["Mo", 0.3605, 0.0307, 0.0539], ["S", 0.0276, 0.6966, 0.9989], ["S", 0.026, 0.6979, 0.109], ["Mo", 0.193, 0.1973, 0.0539], ["S", 0.8604, 0.8647, 0.9981], ["S", 0.8604, 0.8644, 0.1085], ["Mo", 0.3617, 0.5324, 0.0551], ["S", 0.0269, 0.198, 0.9987], ["S", 0.0255, 0.1957, 0.1091], ["Mo", 0.528, 0.8643, 0.054], ["S", 0.1955, 0.5302, 0.0002], ["S", 0.1928, 0.5303, 0.11], ["Mo", 0.5272, 0.364, 0.0543], ["S", 0.1946, 0.0316, 0.9984], ["S", 0.1925, 0.0301, 0.1085], ["Mo", 0.6947, 0.6977, 0.0532], ["S", 0.3609, 0.3673, 0.9998], ["S", 0.3602, 0.3646, 0.1094], ["Mo", 0.8598, 0.0306, 0.0535], ["S", 0.5267, 0.6971, 0.9987], ["S", 0.5316, 0.6997, 0.1088], ["Mo", 0.6935, 0.1972, 0.0541], ["S", 0.36, 0.863, 0.9991], ["S", 0.3611, 0.8643, 0.1094], ["Mo", 0.8599, 0.5299, 0.0538], ["S", 0.5274, 0.1978, 0.9991], ["S", 0.5268, 0.197, 0.1094], ["Mo", 0.0268, 0.8641, 0.0533], ["S", 0.6931, 0.5294, 0.9985], ["S", 0.6941, 0.5318, 0.1089], ["Mo", 0.0263, 0.3632, 0.0545], ["S", 0.6933, 0.0315, 0.9987], ["S", 0.6943, 0.0311, 0.1091], ["Si", 0.4658, 0.9967, 0.5098], ["O", 0.113, 0.854, 0.5845], ["O", 0.5323, 0.8935, 0.5004], ["Si", 0.0358, 0.1691, 0.6168], ["O", 0.8079, 0.6762, 0.4386], ["Si", 0.399, 0.4633, 0.7447], ["Si", 0.082, 0.782, 0.2506], ["O", 0.7173, 0.9441, 0.5711], ["O", 0.4115, 0.0405, 0.8986], ["O", 0.8798, 0.7534, 0.3505], ["O", 0.0921, 0.657, 0.2279], ["O", 0.9114, 0.9343, 0.7414], ["Si", 0.7756, 0.9242, 0.6216], ["O", 0.0928, 0.534, 0.4484], ["O", 0.6299, 0.2404, 0.355], ["Si", 0.6105, 0.0835, 0.3558], ["O", 0.5066, 0.0588, 0.563], ["O", 0.8597, 0.0652, 0.816], ["O", 0.6731, 0.0698, 0.4064], ["O", 0.1788, 0.0527, 0.7452], ["Si", 0.9632, 0.4504, 0.4124], ["O", 0.6746, 0.4949, 0.3682], ["O", 0.9393, 0.5126, 0.7333], ["O", 0.0366, 0.5838, 0.8194], ["O", 0.5199, 0.6968, 0.5512], ["O", 0.5254, 0.5874, 0.8537], ["O", 0.9383, 0.5702, 0.3873], ["O", 0.0147, 0.3776, 0.3737], ["Si", 0.4047, 0.1658, 0.872], ["Si", 0.0404, 0.9064, 0.731], ["O", 0.3407, 0.2043, 0.1976], ["O", 0.5632, 0.1307, 0.4749], ["Si", 0.5849, 0.9052, 0.7026], ["O", 0.6885, 0.9557, 0.7477], ["O", 0.8524, 0.9293, 0.2952], ["O", 0.294, 0.9284, 0.5065], ["Zn", 0.5471, 0.3943, 0.663], ["O", 0.1691, 0.3277, 0.2103], ["O", 0.7229, 0.5399, 0.8171], ["O", 0.6097, 0.5071, 0.6108], ["O", 0.235, 0.5682, 0.673], ["O", 0.4476, 0.766, 0.7191], ["O", 0.0928, 0.5451, 0.9069], ["O", 0.5998, 0.2324, 0.6316], ["O", 0.7345, 0.7912, 0.8093], ["Si", 0.8585, 0.3461, 0.7456], ["Si", 0.8204, 0.6167, 0.3886], ["O", 0.6554, 0.6675, 0.2895], ["O", 0.4322, 0.2971, 0.3245], ["Si", 0.7988, 0.9339, 0.7784], ["O", 0.7484, 0.825, 0.496], ["Si", 0.2379, 0.1672, 0.7873], ["O", 0.7735, 0.258, 0.7002], ["O", 0.4675, 0.4503, 0.5293], ["O", 0.0528, 0.8716, 0.676], ["O", 0.0008, 0.8137, 0.5013], ["O", 0.5577, 0.2854, 0.8512], ["Si", 0.818, 0.7678, 0.2962], ["O", 0.5388, 0.2731, 0.7115], ["O", 0.8857, 0.0779, 0.6428], ["Si", 0.0442, 0.6441, 0.7664], ["Si", 0.1362, 0.8212, 0.5296], ["Si", 0.3567, 0.9139, 0.2969], ["Zn", 0.0818, 0.8986, 0.3515], ["Si", 0.6296, 0.2147, 0.5773], ["O", 0.294, 0.5218, 0.7585], ["Si", 0.8989, 0.24, 0.5382], ["O", 0.4015, 0.6345, 0.1999], ["O", 0.2965, 0.1058, 0.8273], ["Si", 0.5533, 0.3318, 0.3646], ["Si", 0.0371, 0.9088, 0.6212], ["O", 0.7532, 0.3207, 0.7897], ["O", 0.356, 0.2515, 0.9065], ["Zn", 0.265, 0.6667, 0.2254], ["Si", 0.9893, 0.2263, 0.8092], ["O", 0.4458, 0.9713, 0.3463], ["O", 0.3838, 0.8044, 0.2713], ["O", 0.9877, 0.2182, 0.2985], ["Si", 0.3067, 0.2301, 0.3663], ["O", 0.1332, 0.6726, 0.5288], ["O", 0.1533, 0.9277, 0.2198], ["O", 0.5975, 0.9513, 0.8766], ["O", 0.5588, 0.576, 0.7584], ["Si", 0.2677, 0.4528, 0.6504], ["O", 0.6488, 0.8565, 0.6593], ["Si", 0.7164, 0.1717, 0.4524], ["Si", 0.1288, 0.5381, 0.5043], ["O", 0.0011, 0.3312, 0.8515], ["Si", 0.8579, 0.0659, 0.3187], ["Si", 0.3932, 0.5385, 0.5458], ["O", 0.124, 0.3053, 0.6493], ["O", 0.174, 0.8374, 0.3037], ["O", 0.8136, 0.3367, 0.4364], ["O", 0.2117, 0.3073, 0.3643], ["O", 0.7505, 0.6025, 0.5292], ["O", 0.3843, 0.4421, 0.6859], ["O", 0.3242, 0.4877, 0.5976], ["O", 0.8682, 0.8466, 0.6121], ["Si", 0.2927, 0.3014, 0.2309], ["O", 0.4353, 0.2862, 0.4073], ["Si", 0.8283, 0.7324, 0.4933], ["O", 0.2176, 0.1664, 0.2693], ["Si", 0.6316, 0.8424, 0.5272], ["O", 0.0143, 0.7734, 0.7636], ["O", 0.9965, 0.4034, 0.5266], ["O", 0.9679, 0.2937, 0.7608], ["Si", 0.2777, 0.0799, 0.2379], ["Si", 0.6349, 0.6219, 0.8107], ["O", 0.8172, 0.1506, 0.4905], ["O", 0.4268, 0.4506, 0.2431], ["O", 0.3611, 0.319, 0.7699], ["O", 0.1237, 0.2055, 0.8082], ["Si", 0.7123, 0.3922, 0.8324], ["O", 0.2083, 0.0664, 0.3731], ["O", 0.6239, 0.3351, 0.5466], ["Si", 0.0506, 0.2615, 0.3541], ["O", 0.2725, 0.5322, 0.5108], ["O", 0.7079, 0.0598, 0.317], ["O", 0.5426, 0.023, 0.6902], ["O", 0.9334, 0.1005, 0.3719], ["O", 0.7822, 0.2288, 0.5748], ["Si", 0.6087, 0.1923, 0.6866], ["Zn", 0.437, 0.4283, 0.8862], ["O", 0.2013, 0.7044, 0.7467], ["O", 0.9217, 0.745, 0.2618], ["O", 0.1158, 0.079, 0.615], ["Si", 0.9894, 0.4706, 0.8626], ["Si", 0.2911, 0.6415, 0.7245], ["O", 0.0045, 0.1953, 0.5625], ["Si", 0.6131, 0.4754, 0.5558], ["O", 0.8268, 0.424, 0.8743], ["O", 0.3909, 0.0533, 0.2656], ["H", 0.4856, 0.719, 0.2093], ["H", 0.5914, 0.5752, 0.276], ["H", 0.4173, 0.5296, 0.2258], ["H", 0.0837, 0.2791, 0.2288], ["H", 0.6853, 0.004, 0.8598], ["H", 0.573, 0.8544, 0.8737], ["H", 0.1104, 0.6369, 0.9158], ["H", 0.4778, 0.0105, 0.8888]]}, "structure_after_r2scan": {"lattice_angstrom": [[11.0, 0.0, 0.0], [-5.5, 9.526, 0.0], [0.0, 0.0, 28.161]], "sites_fractional": [["Mo", 0.2323, 0.7367, 0.0503], ["S", 0.8981, 0.402, 0.9943], ["S", 0.8988, 0.4033, 0.1051], ["Mo", 0.3984, 0.07, 0.0494], ["S", 0.0666, 0.7361, 0.994], ["S", 0.0643, 0.7371, 0.1049], ["Mo", 0.2321, 0.2368, 0.0484], ["S", 0.8988, 0.9032, 0.9933], ["S", 0.8993, 0.9041, 0.1044], ["Mo", 0.4004, 0.5727, 0.0505], ["S", 0.0655, 0.2377, 0.9931], ["S", 0.0652, 0.2352, 0.104], ["Mo", 0.5661, 0.904, 0.0499], ["S", 0.2347, 0.5714, 0.9953], ["S", 0.231, 0.5692, 0.1056], ["Mo", 0.5661, 0.4039, 0.0491], ["S", 0.2318, 0.0687, 0.9937], ["S", 0.2306, 0.07, 0.104], ["Mo", 0.7329, 0.7371, 0.049], ["S", 0.4011, 0.4096, 0.9939], ["S", 0.3987, 0.4033, 0.1045], ["Mo", 0.899, 0.0702, 0.0486], ["S", 0.5657, 0.7381, 0.9941], ["S", 0.5687, 0.7386, 0.1051], ["Mo", 0.7317, 0.2369, 0.0496], ["S", 0.3988, 0.9022, 0.9949], ["S", 0.3991, 0.9041, 0.1057], ["Mo", 0.8988, 0.5695, 0.0493], ["S", 0.5651, 0.2364, 0.9939], ["S", 0.565, 0.2372, 0.1049], ["Mo", 0.0653, 0.9033, 0.0489], ["S", 0.7327, 0.57, 0.9935], ["S", 0.7324, 0.5702, 0.1046], ["Mo", 0.0655, 0.4032, 0.0494], ["S", 0.731, 0.0702, 0.9939], ["S", 0.7338, 0.071, 0.1048], ["Si", 0.455, 0.9846, 0.512], ["O", 0.1009, 0.8404, 0.5875], ["O", 0.5216, 0.8814, 0.5026], ["Si", 0.0244, 0.1561, 0.6194], ["O", 0.8053, 0.6732, 0.4397], ["Si", 0.3834, 0.4509, 0.7466], ["Si", 0.0878, 0.7879, 0.2477], ["O", 0.7059, 0.9342, 0.5734], ["O", 0.3969, 0.0303, 0.8991], ["O", 0.877, 0.7409, 0.3503], ["O", 0.0969, 0.663, 0.2241], ["O", 0.8898, 0.9148, 0.7431], ["Si", 0.7633, 0.9127, 0.6238], ["O", 0.0822, 0.5235, 0.4507], ["O", 0.6223, 0.2324, 0.3574], ["Si", 0.6033, 0.0757, 0.3574], ["O", 0.4973, 0.0478, 0.5649], ["O", 0.8448, 0.0503, 0.8179], ["O", 0.6622, 0.0588, 0.4085], ["O", 0.1585, 0.0365, 0.7473], ["Si", 0.953, 0.4385, 0.4146], ["O", 0.665, 0.4848, 0.3733], ["O", 0.9244, 0.4984, 0.7337], ["O", 0.0205, 0.567, 0.8197], ["O", 0.5115, 0.6856, 0.5537], ["O", 0.5129, 0.5711, 0.8594], ["O", 0.9291, 0.558, 0.3892], ["O", 0.0048, 0.3649, 0.3764], ["Si", 0.3905, 0.1565, 0.8731], ["Si", 0.0208, 0.8899, 0.7335], ["O", 0.3577, 0.2164, 0.1989], ["O", 0.5524, 0.1186, 0.477], ["Si", 0.5703, 0.8923, 0.7043], ["O", 0.6718, 0.9428, 0.7498], ["O", 0.8382, 0.9153, 0.2979], ["O", 0.283, 0.9161, 0.5094], ["Zn", 0.5327, 0.3818, 0.6643], ["O", 0.185, 0.3402, 0.207], ["O", 0.7117, 0.5305, 0.8195], ["O", 0.5977, 0.4936, 0.6118], ["O", 0.2215, 0.5564, 0.6737], ["O", 0.4327, 0.7525, 0.7202], ["O", 0.0848, 0.5366, 0.9065], ["O", 0.5894, 0.2228, 0.633], ["O", 0.7151, 0.7772, 0.8125], ["Si", 0.8431, 0.3328, 0.7475], ["Si", 0.8142, 0.6085, 0.3901], ["O", 0.6593, 0.6391, 0.2913], ["O", 0.4259, 0.2915, 0.3264], ["Si", 0.7802, 0.9183, 0.7808], ["O", 0.7391, 0.8152, 0.4981], ["Si", 0.2212, 0.1538, 0.7886], ["O", 0.7572, 0.2437, 0.7024], ["O", 0.4564, 0.439, 0.5304], ["O", 0.0349, 0.8549, 0.6784], ["O", 0.9908, 0.8037, 0.5044], ["O", 0.544, 0.2761, 0.8528], ["Si", 0.8154, 0.7576, 0.2962], ["O", 0.5215, 0.2587, 0.7123], ["O", 0.8741, 0.0658, 0.6454], ["Si", 0.0284, 0.6293, 0.7673], ["Si", 0.1251, 0.809, 0.5326], ["Si", 0.3587, 0.9142, 0.2951], ["Zn", 0.0799, 0.8864, 0.3492], ["Si", 0.6195, 0.2044, 0.5789], ["O", 0.277, 0.5084, 0.7595], ["Si", 0.8886, 0.2275, 0.5403], ["O", 0.4071, 0.6355, 0.1984], ["O", 0.2836, 0.0954, 0.828], ["Si", 0.5446, 0.3229, 0.3671], ["Si", 0.0233, 0.8945, 0.6238], ["O", 0.7391, 0.3104, 0.7916], ["O", 0.3387, 0.2372, 0.908], ["Zn", 0.2687, 0.6695, 0.2212], ["Si", 0.973, 0.2117, 0.8112], ["O", 0.4396, 0.963, 0.3463], ["O", 0.3874, 0.8089, 0.2672], ["O", 0.9794, 0.2061, 0.3011], ["Si", 0.298, 0.2201, 0.3674], ["O", 0.121, 0.66, 0.5314], ["O", 0.1632, 0.936, 0.2182], ["O", 0.5579, 0.916, 0.87], ["O", 0.5405, 0.5613, 0.7631], ["Si", 0.2572, 0.4423, 0.6518], ["O", 0.6359, 0.844, 0.6612], ["Si", 0.7061, 0.1601, 0.4546], ["Si", 0.1188, 0.5271, 0.5065], ["O", 0.9838, 0.3164, 0.8534], ["Si", 0.8493, 0.0546, 0.3212], ["Si", 0.3836, 0.5282, 0.5475], ["O", 0.1151, 0.293, 0.6512], ["O", 0.177, 0.8356, 0.3013], ["O", 0.804, 0.3254, 0.4391], ["O", 0.2026, 0.2968, 0.3667], ["O", 0.7392, 0.5907, 0.5298], ["O", 0.3758, 0.4358, 0.6873], ["O", 0.3126, 0.4756, 0.5989], ["O", 0.8549, 0.8343, 0.6137], ["Si", 0.3032, 0.3104, 0.2305], ["O", 0.4238, 0.2714, 0.4091], ["Si", 0.8195, 0.7233, 0.4948], ["O", 0.2201, 0.1721, 0.2676], ["Si", 0.6219, 0.8316, 0.5294], ["O", 0.9968, 0.7574, 0.7657], ["O", 0.989, 0.3904, 0.5288], ["O", 0.9512, 0.2788, 0.7626], ["Si", 0.2857, 0.0879, 0.2374], ["Si", 0.618, 0.6074, 0.8153], ["O", 0.8059, 0.1377, 0.4928], ["O", 0.4321, 0.4613, 0.2446], ["O", 0.3418, 0.3024, 0.7684], ["O", 0.109, 0.1939, 0.8098], ["Si", 0.699, 0.3819, 0.8347], ["O", 0.197, 0.0561, 0.3719], ["O", 0.613, 0.3232, 0.5475], ["Si", 0.0411, 0.2492, 0.3565], ["O", 0.2644, 0.5248, 0.5125], ["O", 0.7014, 0.0529, 0.319], ["O", 0.5281, 0.0096, 0.6906], ["O", 0.9233, 0.0885, 0.3747], ["O", 0.7726, 0.2193, 0.5767], ["Si", 0.5935, 0.1789, 0.688], ["Zn", 0.4308, 0.425, 0.8999], ["O", 0.1857, 0.6918, 0.7473], ["O", 0.9305, 0.7561, 0.2612], ["O", 0.1029, 0.0646, 0.6177], ["Si", 0.9755, 0.4577, 0.864], ["Si", 0.2758, 0.6289, 0.7255], ["O", 0.9919, 0.1804, 0.5649], ["Si", 0.6022, 0.4636, 0.5566], ["O", 0.8139, 0.413, 0.8765], ["O", 0.3947, 0.0584, 0.2668], ["H", 0.4921, 0.7228, 0.2047], ["H", 0.5806, 0.5666, 0.2721], ["H", 0.4213, 0.5403, 0.2247], ["H", 0.0897, 0.2723, 0.2151], ["H", 0.6584, 0.9681, 0.8654], ["H", 0.5334, 0.8187, 0.8714], ["H", 0.1046, 0.6295, 0.915], ["H", 0.4535, 0.991, 0.8875]]}, "definitions": "The barrier for holes is the channel's valence edge less the insulator's, and that for electrons is the insulator's conduction edge less the channel's. By our own rule, the glass's valence edge passes over one filled level for every 20 anions, which in oxides usually puts it 0.2 to 0.7 eV under the highest, and with nitrogen can put it further. Its conduction edge passes over up to as many empty levels that are spread over fewer than ten atoms.", "run_times": ["r²SCAN and HSE06 on the channel in our DFT code, 2 runs (3 to 12 atoms): 8 to 30 s each on 16 vCPUs (AMD EPYC, Intel Xeon).", "melt, quench and vibrations of the glass with PET-MAD, 6 runs (116 atoms): 1,247 to 2,965 s each on 4 vCPUs (AMD EPYC, Intel Xeon).", "r²SCAN relaxation of the glass in our DFT code, 6 runs (116 atoms): 167 to 259 s each on 16 vCPUs (AMD EPYC, Intel Xeon).", "levels of the glass in our DFT code, once with HSE06 and twice with dielectric-dependent PBE0, 6 runs (116 atoms): 216 to 389 s each on 16 vCPUs (AMD EPYC, Intel Xeon).", "melt and quench of the film with PET-MAD, 16 runs (140 atoms): 1,826 to 2,728 s each on 4 vCPUs (AMD EPYC).", "relaxation of the sheet on the film with PET-MAD and D3, 16 runs (176 atoms): 410 to 1,169 s each on 4 vCPUs (AMD EPYC).", "r²SCAN+rVV10 relaxation of the stack in our DFT code, 16 runs (176 atoms): 52 to 173 s each on 16 vCPUs (AMD EPYC, Intel Xeon)."]}